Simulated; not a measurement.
{"formula": "CuNpSe2", "space_group": "P2_1/c", "property": "effective masses", "method": {"name": "r²SCAN without spin–orbit coupling or phonons, as the bare bands' conductivity masses, averaged over each edge's carriers at 300 K", "program": "The DFT code and BoltzTraP2 26.3.1", "known_error": "We have no test on magnets or on f bands, whose masses depend strongly on the functional."}, "notes": ["A carrier's mass is the harmonic mean over directions.", "The distance to the next band is the least at one k-point, among the states within 0.1 eV of the edge.", "A density-of-states mass is that of one band with both spins which would hold as many carriers.", "The moments are held in their order, which a real crystal may have lost at 300 K. Another order, even of nearly the same energy, can halve or double a heavy mass.", "In reality an actinide's 5f bands are much changed by spin–orbit coupling and by correlation, which are left out, so the figures for any edge that is made of them are only a rough guide.", "Coordinates of k are in the reciprocal axes of the conventional cell.", "The remaining notes are on the crystal's structure and ground state.", "A partly filled 5f shell has several states in r²SCAN, and a calculation can end in one that is up to 0.1 eV per atom above the lowest, with another gap and another ranking of the magnetic orders.", "The ground state's moments on neptunium are the spins alone, without the orbital moments that spin–orbit coupling brings. The real moments on neptunium, and their order, may be quite different, or they may vanish.", "r²SCAN puts the filled 5f levels of neptunium too high and the empty ones too low, so the real gap may be much wider than r²SCAN's.", "With spin–orbit coupling a gap in r²SCAN is usually too narrow, so it needn't be nearer the real one than the gap without.", "r²SCAN can choose the wrong magnetic order, or give one to a crystal that really has none."], "caution": "Some of these results are doubtful; see the notes after them.", "structure": {"cell": {"a": 6.723, "b": 7.452, "c": 7.168, "beta": 97.39}, "sites": [["Cu", "4e", 0.0712, 0.1556, 0.0474], ["Np", "4e", 0.3065, 0.5508, 0.1942], ["Se", "4e", 0.0935, 0.6139, 0.7812], ["Se", "4e", 0.4169, 0.2229, 1.0016]], "relaxed_in": "r²SCAN", "starting_structure": "a measured one from the Crystallography Open Database"}, "values": {"electron_mass_mₑ": 0.43, "electron_masses_by_direction_mₑ": {"along [101]": 0.3, "along b": 0.36, "at 5° from [10−1]": 1.2}, "electron_density_of_states_mass_mₑ": 0.29, "effective_density_of_conduction_states_at_300_K_per_cm3": 3.8e+18, "conduction_bottom_at": "Γ", "distance_to_the_next_conduction_band_of_its_spin_eV": 0.5, "distance_to_the_conduction_bottom_of_the_other_spin_eV": 0.28, "hole_mass_mₑ": 1.5, "hole_masses_by_direction_mₑ": {"along [10−1]": 0.79, "along b": 2.3, "at 3° from [101]": 3.7}, "hole_density_of_states_mass_mₑ": 1.8, "effective_density_of_valence_states_at_300_K_per_cm3": 5.9e+19, "valence_top_at": "near k = (0, 0.25, 0)", "distance_to_the_next_valence_band_of_its_spin_eV": 0.08, "distance_to_the_valence_top_of_the_other_spin_eV": 0.52}, "ground_state": {"method": "r²SCAN", "program": "dft", "energy_above_hull_meV_per_atom": 0, "magnetic_order": "ferromagnetic"}, "notes_on_the_results": {"notes": ["HSE06 puts the valence top at Γ, so the holes' masses may differ from these.", "The gap of these bands, 0.63 eV, is well under HSE06's, 1.28, so their edges may be other states than the real ones, or have other shapes.", "The remaining notes are on the crystal's structure and ground state.", "The ground state's band edges weren't searched for again with spin–orbit coupling, so its gap with that may be too wide."]}, "run_times": {"this_property": ["r²SCAN single point with band energies, 7 runs (16 atoms, 128 k-points, spin-polarised): from 16 min (bands at 257 k-points) to 19 min (bands at 284 k-points) on 16 vCPUs (AMD EPYC), summing to 2.0 h.", "BoltzTraP2, band interpolation and Boltzmann transport (16 atoms, 8 bands, 736 irreducible k-points): 23 s on 4 vCPUs (AMD EPYC).", "Together these used 32 vCPU-hours."]}}